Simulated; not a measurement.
{"formula": "Tl4ThTe4", "space_group": "C2/m", "property": "spin–orbit splittings at the band edges", "method": {"name": "r²SCAN with spin–orbit coupling", "program": "dft", "known_error": "In our tests on 11 semiconductors with no atom heavier than tellurium, r²SCAN's split-off energies were typically 5% under the measured ones (in Carrier and Wei, arXiv:cond-mat/0403409), while its gaps are usually too narrow, and its spin splittings have had only one test against measurement (Sakano et al., arXiv:1205.3005)."}, "notes": ["The bands, and so the gap, were made self-consistent with spin–orbit coupling, with no atom moved.", "The crystal has an inversion, which with time reversal keeps every level twofold, so no band's spins are split.", "Coordinates of k are in the reciprocal axes of the conventional cell.", "The remaining notes are on the crystal's structure and ground state.", "The gap in r²SCAN+rVV10 is typically 20 to 30% too narrow, by our tests.", "With spin–orbit coupling a gap in r²SCAN+rVV10 is usually too narrow, so it needn't be nearer the real one than the gap without."], "structure": {"cell": {"a": 14.793, "b": 4.615, "c": 10.99, "beta": 119.44}, "sites": [["Tl", "4i", 0.1892, 0, 0.7507], ["Tl", "4i", 0.4244, 0, 0.5953], ["Th", "2a", 0, 0, 0], ["Te", "4i", 0.1755, 0, 0.3093], ["Te", "4i", 0.3852, 0, 0.0658]], "relaxed_in": "r²SCAN+rVV10", "starting_structure": "a calculated one from the Alexandria database"}, "values": {"r²SCAN_gap_without_the_coupling_eV": 1.43, "r²SCAN_gap_with_the_coupling_eV": 1.1, "valence_top_at": "Γ", "conduction_bottom_at": "near k = (0.25, 0, −0.21)", "valence_spin_splitting_meV": 0, "valence_spin_splitting_coefficient_α_eV_Å": 0, "conduction_spin_splitting_meV": 0, "conduction_spin_splitting_coefficient_α_eV_Å": 0}, "ground_state": {"method": "r²SCAN+rVV10", "program": "dft", "energy_above_hull_meV_per_atom": 11, "magnetic_order": "none"}, "notes_on_the_results": {"notes": ["Without the coupling, neither edge is a threefold level that lies clear of the other bands, so no split-off energy is given."]}, "run_times": {"this_property": ["r²SCAN single point, 2 runs (9 atoms): 7 s (30 k-points) and 14 s (120 k-points) on 4 vCPUs (AMD EPYC).", "r²SCAN single point with band energies (9 atoms, 30 k-points, bands at 73 k-points): 9 s on 16 vCPUs (AMD EPYC).", "r²SCAN single point with band energies, 4 runs (9 atoms, 30 k-points): from 10 s (bands at 20 k-points) to 15 s (bands at 37 k-points) on 4 vCPUs (AMD EPYC), summing to 47 s.", "r²SCAN+SOC single point with band energies (9 atoms, 30 k-points, with a search for the band edges over many further k-points): 14 s on 16 vCPUs (AMD EPYC).", "Together these used 11 vCPU-minutes."]}}